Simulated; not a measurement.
{"formula": "Ca2AgGaN", "space_group": "P2_1/m", "property": "optical response and colour of a metal", "method": {"name": "r²SCAN", "program": "dft", "known_error": "In our tests on 21 metals, its reflectance near 633 nm missed the measured one by 4 percentage points in the median, but by 19 to 28 in copper, TiN and AuAl₂, and in an earlier test by 38 in VN."}, "notes": ["The spectrum is that of independent particles, without local fields or spin–orbit coupling. The free electrons' damping isn't calculated, but taken as 0.1 eV. The transitions between bands are smeared by 0.1 eV, and their lifetimes, which would smooth peaks and dips, are left out.", "r²SCAN puts the filled d bands of Ag too high, so any transitions from them begin too low, in a true metal by some tenths of an eV.", "The lowest plasmon is taken as the first energy at which ε₁ rises through zero with an ε₂ under 2, or under 5 if that zero is sharp. The strongest peak of energy loss can lie far higher. Over 8 eV ε₁ often grazes zero, so the plasmon can be many eV wide, and another zero could have counted. Its energy hasn't been tested against measurement."], "values": {"unscreened_plasma_energy_of_free_electrons_eV": 3.29, "least_unscreened_plasma_energy_over_polarisations_eV": 2.23, "polarisation_of_plasmon_and_onset": "in the direction in which the crystal conducts best", "lowest_plasmon_eV": 10.75, "interband_onset_eV": null, "reflectance_percent": {"450 nm": 48, "550 nm": 51, "633 nm": 52, "650 nm": 53}, "permittivity_at_633_nm": {"ε1": -2.7, "ε2": 9.7}, "interband_ε2": {"0.5 eV": 37, "0.75 eV": 22, "1 eV": 21, "1.25 eV": 18, "1.5 eV": 15, "2 eV": 9.3, "3 eV": 5.4, "5 eV": 4.8}, "plasmonic_quality_−ε1/ε2_at_633_nm": 0.28, "colour_CIELAB": {"L*": 77, "a*": 0, "b*": 4, "C*": 4}, "sunlight_absorbed_by_an_opaque_piece_percent": 47, "daylight_through_a_10_nm_film_percent": 41, "width_of_hyperbolic_range_eV": 0.12, "absorption_of_a_small_sphere_in_water_um2_per_um3": {"400 to 700 nm": 32, "700 to 1350 nm": 6.9}, "mean_interband_ε2_from_800_to_2500_nm": 21}, "structure": {"cell": {"a": 7.394, "b": 3.621, "c": 8.139, "beta": 115.34}, "sites": [["Ca", "2e", 0.1807, 0.25, 0.1615], ["Ca", "2e", 0.7344, 0.25, 0.1723], ["Ag", "2e", 0.4265, 0.25, 0.5999], ["Ga", "2e", 0.9169, 0.25, 0.5724], ["N", "2e", 0.0469, 0.25, 0.8357]], "relaxed_in": "r²SCAN", "starting_structure": "a calculated one from the Alexandria database"}, "ground_state": {"method": "r²SCAN", "program": "dft", "energy_above_hull_meV_per_atom": 73, "magnetic_order": "none"}, "notes_on_the_results": {"notes": ["A reflectance is a flat surface's at normal incidence, and the colour is that of its mirror reflection in daylight. They and ε are means over polarisations. The film is free-standing, and the sunlight is AM1.5G. The sphere is far smaller than the wavelength, and a value for a range is a mean over photon energy.", "The crystal is so anisotropic that the film is calculated from the whole tensor of ε, and not from its mean. The film's value is the daylight that passes through flat grains which are much wider than the wavelength, averaged over all their orientations, for unpolarised light that falls face on. A single crystal 10 nm thick would pass 33 to 49%, depending on its orientation. A film whose grains are far smaller than its thickness would pass 42%, by Bruggeman's effective medium. We haven't tested either model of the grains against a measured film, and grains of a size between them can give a value outside both.", "The free electrons' plasma energy is 3.29 eV (4.4 along b, 2.9 at 11° from c and 2.2 at 37° from a). The plasmon is given for light polarised in the direction in which the crystal conducts best. That polarisation's ε₁ first rises through zero at 3.51 eV, but with an ε₂ of 2.8 that is too damped to count as a plasmon. With such a loss a zero counts only if its width is under a fifth of its energy, and this one's width is 1.49 eV. The lowest zero that is sharp, or has little loss, is the plasmon at 10.75 eV.", "For light polarised in the direction in which the crystal conducts best, the ε₂ of the transitions between bands is already over 1 at 0.3 eV, the lowest energy that is looked at, so no onset is given. A clear window, in which it stays under 1 just above the plasmon, is looked for only where the plasmon lies under 5 eV.", "At 633 nm, by axis, ε is −9.7 + 7.9i along b, −5.3 + 14i at 13° from a and 6.9 + 7.0i at 38° from c. Depending on the polarisation, the reflectance runs from 30 to 70%, a contrast of 40 points.", "Between 0.5 and 5 eV, a small sphere of it in water absorbs with its most prominent peak at 3.03 eV, where its cross-section for each volume is 56 μm² per μm³ and ε is −1.6 + 3.0i for the polarisation that absorbs most. The sphere's plasmon needs ε₁ near −3.5 and a small ε₂.", "From 1.70 eV to 1.82 eV the crystal is hyperbolic: ε₁ is negative for one polarisation and positive for another, and in both larger in size than ε₂. The loss matters least at 1.76 eV, where ε is −12 + 11i along b and 6.6 + 6.6i nearly perpendicular to the ab plane. Its lower end is set by the positive ε₁, and just beyond it ε is 6.4 + 6.4i nearly perpendicular to the ab plane. Its upper end is set by the positive ε₁, and just beyond it ε is 6.8 + 6.8i at 36° from c."]}, "run_times": {"this_property": ["r²SCAN single point with independent-particle optics (10 atoms, 288 k-points, 72-point k-mesh for the optics, 135 bands, k·p interpolation between the k-points): 99 s on 4 vCPUs (AMD EPYC)."]}}